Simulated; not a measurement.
{"formula": "C6H8N6", "space_group": "C2/c", "property": "spin–orbit splittings at the band edges", "method": {"name": "r²SCAN with spin–orbit coupling", "program": "dft", "known_error": "In our tests on 11 semiconductors with no atom heavier than tellurium, r²SCAN's split-off energies were typically 5% under the measured ones (in Carrier and Wei, arXiv:cond-mat/0403409), while its gaps are usually too narrow, and its spin splittings have had only one test against measurement (Sakano et al., arXiv:1205.3005)."}, "notes": ["The bands, and so the gap, were made self-consistent with spin–orbit coupling, with no atom moved.", "The crystal has an inversion, which with time reversal keeps every level twofold, so no band's spins are split.", "Coordinates of k are in the reciprocal axes of the conventional cell.", "The remaining notes are on the crystal's structure and ground state.", "In a crystal of molecules, the gap in r²SCAN+rVV10 was typically 35 to 45% narrower than by G₀W₀ in our tests."], "values": {"r²SCAN_gap_without_the_coupling_eV": 3.77, "r²SCAN_gap_with_the_coupling_eV": 3.77, "valence_top_at": "zone-boundary point k = (1, 0, −0.5)", "conduction_bottom_at": "zone-boundary point k = (0.5, 0.5, −0.5)", "valence_spin_splitting_meV": 0, "valence_spin_splitting_coefficient_α_eV_Å": 0, "conduction_spin_splitting_meV": 0, "conduction_spin_splitting_coefficient_α_eV_Å": 0}, "structure": {"cell": {"a": 14.903, "b": 6.801, "c": 6.8, "beta": 92.28}, "sites": [["C", "8f", 0.0453, 0.0212, 0.0356], ["C", "8f", 0.1054, 0.3298, 0.5781], ["C", "8f", 0.1638, 0.1634, 0.1357], ["H", "8f", 0.0544, 0.3758, 0.4695], ["H", "8f", 0.0889, 0.3853, 0.7228], ["H", "8f", 0.1715, 0.3822, 0.5395], ["H", "8f", 0.2115, 0.2766, 0.1801], ["N", "8f", 0.0794, 0.2005, 0.0672], ["N", "8f", 0.1084, 0.1163, 0.5828], ["N", "8f", 0.1844, 0.0258, 0.6479]], "relaxed_in": "r²SCAN+rVV10", "starting_structure": "a measured one from the Crystallography Open Database"}, "ground_state": {"method": "r²SCAN+rVV10", "program": "dft", "energy_above_hull_meV_per_atom": 211, "magnetic_order": "none"}, "notes_on_the_results": {"notes": ["Without the coupling, neither edge is a threefold level that lies clear of the other bands, so no split-off energy is given.", "The remaining notes are on the crystal's structure and ground state.", "Its volume ends 5% smaller than in the measured structure from which it began. The calculation leaves out thermal and zero-point expansion."]}, "run_times": {"this_property": ["r²SCAN single point (40 atoms, 36 k-points): 8 s on 4 vCPUs (AMD EPYC).", "r²SCAN single point (40 atoms, 120 k-points): 9 s on 16 vCPUs (AMD EPYC).", "r²SCAN single point with band energies, 2 runs (40 atoms, 36 k-points): 6 s (bands at 38 k-points) and 11 s (bands at 67 k-points) on 16 vCPUs (AMD EPYC).", "r²SCAN+SOC single point with band energies (40 atoms, 36 k-points, with a search for the band edges over many further k-points): 16 s on 16 vCPUs (AMD EPYC).", "Together these used 12 vCPU-minutes."]}}